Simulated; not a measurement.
{"formula": "CsCoO2", "space_group": "Cmce", "property": "effective masses", "method": {"name": "r²SCAN+U without spin–orbit coupling or phonons, as the bare bands' conductivity masses, averaged over each edge's carriers at 300 K", "program": "The DFT code and BoltzTraP2 26.3.1"}, "notes": ["A carrier's mass is the harmonic mean over directions.", "The distance to the next band is the least at one k-point, among the states within 0.1 eV of the edge.", "The moments are held in their order, which a real crystal may have lost at 300 K. Another order, even of nearly the same energy, can halve or double a heavy mass.", "Values are capped at 50 mₑ. A heavier mass is only rough, and the interpolation's noise can make it far too light.", "These masses can depend strongly on the U, and with the same U two codes differed by a quarter in one of our tests. Real carriers in such a crystal may hop as small polarons, which are left out.", "Coordinates of k are in the reciprocal axes of the conventional cell.", "The remaining notes are on the crystal's structure and ground state.", "In our tests on oxides, the gap in r²SCAN with a U missed measured ones by 0.5 eV on average, and was about as often too wide as too narrow.", "r²SCAN+U can choose the wrong magnetic order, or give one to a crystal that really has none."], "caution": "Some of these results are doubtful; see the notes after them.", "structure": {"cell": {"a": 6.128, "b": 12.189, "c": 8.286}, "sites": [["Cs", "8f", 0, 0.1635, 0.073], ["Co", "8f", 0, 0.0485, 0.6481], ["O", "8e", 0.25, 0.4156, 0.25], ["O", "8f", 0, 0.099, 0.4306]], "relaxed_in": "r²SCAN+U (U = 2.3 eV on Co)", "starting_structure": "a calculated one from the Materials Project"}, "values": {"electron_mass_mₑ": 38, "electron_masses_by_direction_mₑ": {"along a": 14, "along c": "over 50", "along b": "over 50"}, "electron_density_of_states_mass_mₑ": 23, "effective_density_of_conduction_states_at_300_K_per_cm3": 2.8e+21, "conduction_bottom_at": "near k = (0.14, 0.95, 0.5)", "distance_to_the_next_conduction_band_of_its_spin_eV": 0.1, "hole_mass_mₑ": 6.5, "hole_masses_by_direction_mₑ": {"along a": 2.8, "along c": 9.3, "along b": "over 50"}, "hole_density_of_states_mass_mₑ": 8.7, "effective_density_of_valence_states_at_300_K_per_cm3": 6.4e+20, "valence_top_at": "zone-boundary point k = (0.5, 0.5, 0.5)", "distance_to_the_next_valence_band_of_its_spin_eV": 0.11}, "ground_state": {"method": "r²SCAN+U", "program": "dft", "energy_above_hull_meV_per_atom": 0, "magnetic_order": "antiferromagnetic"}, "notes_on_the_results": {"notes": ["Electrons, whose edge lies at a point near k = (0.14, 0.95, 0.5): 14.0 mₑ along a, 210 along c and 470 along b, with a harmonic mean of 38.4. Their density-of-states mass, with all bands and valleys, is 23.1 mₑ. At the edge's own wavevector, the next band of its spin lies 0.16 eV higher. Among the states within 0.1 eV of the edge, that vertical distance falls to about 0.10 eV.", "Holes, whose edge lies at the zone-boundary point k = (0.5, 0.5, 0.5): 2.83 mₑ along a, 9.31 along c and 420 along b, with a harmonic mean of 6.48. Their density-of-states mass, with all bands and valleys, is 8.66 mₑ. At the edge's own wavevector, the next band of its spin lies 0.21 eV lower. Among the states within 0.1 eV of the edge, that vertical distance falls to about 0.11 eV.", "HSE06 puts the conduction bottom at zone-boundary point k = (0, 1, 0), so the electrons' masses may differ from these.", "The gap of these bands, 1.77 eV, is well under HSE06's, 3.00, but HSE06 can overstate the gaps of such compounds, so either may be the nearer."], "on_the_method": {"known_error": "We have no test on magnets or on bands as narrow as its electrons' and holes', whose masses depend strongly on the functional and the U, and whose real carriers often hop as small polarons."}}, "run_times": {"this_property": ["r²SCAN+U single point with band energies, 5 runs (16 atoms, 144 k-points, spin-polarised): from 25 s (bands at 2 k-points) to 1.7 min (bands at 320 k-points) on 16 vCPUs, summing to 4.6 min.", "BoltzTraP2, band interpolation and Boltzmann transport (16 atoms, 12 bands, 346 irreducible k-points): 5 s on 4 vCPUs (AMD EPYC).", "Together these used 74 vCPU-minutes."]}}